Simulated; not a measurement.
{"formula": "La5CoIrAu2", "space_group": "Cmc2_1", "property": "electric field gradients and quadrupole couplings", "method": {"name": "r²SCAN", "program": "dft", "known_error": "These runs use's own PAW data, which differ from the ground state's."}, "notes": ["The gradients are for atoms at rest. Vzz is the tensor's principal value of largest size. A coupling is the size of eQVzz/h, for the isotope's tabulated quadrupole moment Q (Stone, IAEA, INDC(NDS)-0833, 2021). A site's number counts its element's sites in the structure's order.", "Spin–orbit coupling is left out, which can move the gradients at and beside Ir and Au. In our tests it moved some heavy elements' by next to nothing, and Bi's in Bi₂Se₃ by over half.", "The remaining notes are on the crystal's structure and ground state.", "r²SCAN puts the magnetic metals Cr, Fe and Co too low in energy beside many of their compounds, so one that has been made can seem unstable, most of all where that element is among its competing phases."], "caution": "Some of these results are doubtful; see the notes after them.", "values": {"sites": {"La1": {"Vzz_1e21_V_per_m2": -3.27, "asymmetry": 0.8, "isotope": "139La", "quadrupole_coupling_size_MHz": 16.3, "highest_NQR_line_MHz": 3.25}, "La2": {"Vzz_1e21_V_per_m2": 5.66, "asymmetry": 0.65, "isotope": "139La", "quadrupole_coupling_size_MHz": 28.2, "highest_NQR_line_MHz": 5.77}, "La3": {"Vzz_1e21_V_per_m2": 7.54, "asymmetry": 0.15, "isotope": "139La", "quadrupole_coupling_size_MHz": 37.6, "highest_NQR_line_MHz": 8.03}, "La4": {"Vzz_1e21_V_per_m2": 4.8, "asymmetry": 0.18, "isotope": "139La", "quadrupole_coupling_size_MHz": 23.9, "highest_NQR_line_MHz": 5.11}, "La5": {"Vzz_1e21_V_per_m2": 25.9, "asymmetry": 0.07, "isotope": "139La", "quadrupole_coupling_size_MHz": 129, "highest_NQR_line_MHz": 27.7}, "Co": {"Vzz_1e21_V_per_m2": 7.23, "asymmetry": 0.26, "isotope": "59Co", "quadrupole_coupling_size_MHz": 73.5, "highest_NQR_line_MHz": 15.6}, "Ir": {"Vzz_1e21_V_per_m2": -8.89, "asymmetry": 0.77, "isotope": "191Ir", "quadrupole_coupling_size_MHz": 176, "highest_NQR_line_MHz": 95.9}, "Au1": {"Vzz_1e21_V_per_m2": -10.9, "asymmetry": 0.99, "isotope": "197Au", "quadrupole_coupling_size_MHz": 144, "highest_NQR_line_MHz": 82.7}, "Au2": {"Vzz_1e21_V_per_m2": -18.9, "asymmetry": 0.2, "Vzz_axis": "at 90° to its shortest bond (to La)", "isotope": "197Au", "quadrupole_coupling_size_MHz": 250, "highest_NQR_line_MHz": 126}}}, "structure": {"cell": {"a": 4.465, "b": 17.721, "c": 12.513}, "sites": [["La", "4a", 0, 0.0023, 0], ["La", "4a", 0, 0.1477, 0.2622], ["La", "4a", 0, 0.1943, 0.6238], ["La", "4a", 0, 0.2059, 0.921], ["La", "4a", 0, 0.4707, 0.2515], ["Co", "4a", 0, 0.0775, 0.7777], ["Ir", "4a", 0, 0.3037, 0.2738], ["Au", "4a", 0, 0.3772, 0.5788], ["Au", "4a", 0, 0.3863, 0.9493]], "relaxed_in": "r²SCAN", "starting_structure": "a calculated one from the Alexandria database"}, "ground_state": {"method": "r²SCAN", "program": "dft", "energy_above_hull_meV_per_atom": 95, "magnetic_order": "none"}, "notes_on_the_results": {"notes": ["By Löwdin's projections in the DFT code, Au1's d orbitals hold 9.61 electrons, and dxy + dx²−y² − (dxz + dyz)/2 − dz² is 0.00, with z along the axis of Vzz; Au2's d orbitals hold 9.59 electrons, and dxy + dx²−y² − (dxz + dyz)/2 − dz² is −0.03, with z along the axis of Vzz. These counts move charge from anions to cations, so they compare only between sites with like neighbours, and to about 0.03 electron. A positive imbalance makes Vzz more positive, but uneven p orbitals, which aren't counted, often outweigh it.", "The gradient at Au1 and Au2 is less sure than the known error says. Those of linear gold(I) were 11 to 38% too small, and those of square-planar gold(III) up to 1.9 mm/s off, most of all where the measured one is near zero.", "The gradient at Ir is less sure than the known error says.", "At La1, La2, La3, La4, La5, Co and Ir, a coarser mesh of k-points may change the gradient by up to a quarter, or by 0.04 × 10²¹ V/m² where it is small.", "Where the asymmetry is near 1, Vzz's sign and axis say little."]}, "run_times": {"this_property": ["r²SCAN single point with electric field gradients (18 atoms, 432 k-points): 1.8 min on 16 vCPUs (Intel Xeon).", "r²SCAN single point with electric field gradients on a coarser k-mesh as a check (18 atoms, 180 k-points): 2.4 min on 4 vCPUs (Intel Xeon).", "r²SCAN single point (18 atoms, 180 k-points): 1.7 min on 16 vCPUs (Intel Xeon).", "Together these used 65 vCPU-minutes."]}}